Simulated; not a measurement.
{"formula": "MnCoIrGe", "space_group": "F-43m", "property": "relaxed structure and formation energy", "method": {"name": "r²SCAN", "program": "dft", "known_error": "On magnetic metals in our tests, it missed measured formation enthalpies by 0.08 eV per atom and volumes by 2% on average. Its competing phases and elements may have used any of our builds. Put on one zero, their energies agreed within 0.13 meV per atom in nine of ten, but about one magnetic run in fifty ended in another state."}, "notes": ["A learned potential took the relaxation's first steps, and DFT finished it. No distortion of lower symmetry was looked for, except any that an order of spins or orbitals brings, so the crystal may be unstable against one.", "The values with spin–orbit coupling rest on a further run, with no atom moved and the spins started along c. All the others leave it out.", "The hull is built from a list of measured and predicted phases of these elements, in the same method. Most of those were relaxed by a learned potential and then loosely by DFT, which in a few left the potential's cell as it was.", "In our tests the cohesive energies of 22 transition metals missed by 0.4 eV per atom on average, and a compound carries its elements' errors in proportion.", "The states at the Fermi level are averaged over about 0.1 eV.", "Our list of phases has no other structure of this formula, so none was compared.", "r²SCAN puts the magnetic metals Cr, Fe and Co too low in energy beside many of their compounds, so one that has been made can seem unstable, most of all where that element is among its competing phases. In our tests, the formation energies of CoSb, Co₂P, Zr₂Co, HfCo₂, FeGe, FeSi and Cr₃Si lay about 0.1 to 0.2 eV per atom above measured ones, but those of Pt's alloys with Cr or Fe (CrPt₃, FePt, FePt₃ and Fe₃Pt) lay about as far below.", "r²SCAN can give a metal moments that are too large, or that the real one lacks, and can choose the wrong order."], "values": {"formation_energy_eV_per_atom": -0.349, "energy_above_hull_meV_per_atom": 0, "cohesive_energy_eV_per_atom": 5.09, "band_gap_eV": 0.0, "states_at_fermi_level_per_eV_per_atom": 0.25, "unenhanced_sommerfeld_coefficient_mJ_per_K2_per_mol_of_atoms": 0.59, "density_g_per_cm3": 12.1, "volume_Å3_per_atom": 12.99, "magnetic_order": "ferromagnetic", "kind_of_order_is_decided_in_this_method": true, "net_moment_μB_per_formula_unit": 5.02, "formation_energy_with_spin_orbit_eV_per_atom": -0.339, "band_gap_with_spin_orbit_eV": 0.0, "states_at_fermi_level_with_spin_orbit_per_eV_per_atom": 0.25, "dimensions_of_bonding": 3, "is_polar": false, "nearest_neighbours_Å": {"Co–Ge": 2.57, "Mn–Co": 2.57, "Mn–Ir": 2.57}, "neighbours": {"Mn": "4 Co at 2.57 Å, 4 Ir at 2.57 Å and 6 Ge at 2.96 Å", "Co": "4 Mn at 2.57 Å, 4 Ge at 2.57 Å and 6 Ir at 2.96 Å", "Ir": "4 Mn at 2.57 Å, 4 Ge at 2.57 Å and 6 Co at 2.96 Å", "Ge": "4 Co at 2.57 Å, 4 Ir at 2.57 Å and 6 Mn at 2.96 Å"}, "lowest_mixture_of_other_formulas": [{"formula": "Co2MnGe", "space_group": "Fm-3m", "share_of_atoms": 0.444, "formation_energy_eV_per_atom": -0.272, "structure_is_from": "the Materials Project"}, {"formula": "MnIr", "space_group": "P4/mmm", "share_of_atoms": 0.278, "formation_energy_eV_per_atom": -0.471, "structure_is_by_analogy": true}, {"formula": "Ir4Ge5", "space_group": "P-4c2", "share_of_atoms": 0.25, "formation_energy_eV_per_atom": -0.355, "structure_is_from": "the Materials Project"}, {"formula": "Co", "share_of_atoms": 0.028}], "energy_above_that_mixture_meV_per_atom": -8}, "structure": {"cell": {"a": 5.924}, "sites": [["Mn", "4a", 0, 0, 0], ["Co", "4c", 0.25, 0.25, 0.25], ["Ir", "4d", 0.75, 0.75, 0.75], ["Ge", "4b", 0.5, 0.5, 0.5]], "relaxed_in": "r²SCAN", "before_relaxation": {"source": "a calculated one from the Open Quantum Materials Database", "space_group": "F-43m", "cell": {"a": 5.969}, "sites": [["Mn", "4a", 0, 0, 0], ["Co", "4c", 0.25, 0.25, 0.25], ["Ir", "4d", 0.75, 0.75, 0.75], ["Ge", "4b", 0.5, 0.5, 0.5]]}}, "notes_on_the_results": {"notes": ["The formation energy is relative to antiferromagnetic δ-Mn (lower in r²SCAN than its usual form), ferromagnetic fcc Co (lower in r²SCAN than its usual form), fcc Ir and diamond Ge.", "The relaxed crystal is itself among the listed phases, one from our own calculations."]}, "run_times": {"relaxation_and_ground_state": ["The learned potential PET-OMat, first guess at the structure, which DFT may not use (4 atoms): 9 s on 4 vCPUs (AMD EPYC).", "r²SCAN single point, 10 runs (spin-polarised): from 8 s (4 atoms, 6×6×6 k-mesh) to 83 s (16 atoms, 216 k-points, light settings) on 4 vCPUs (Intel Xeon), summing to 5.2 min.", "r²SCAN single point, 3 runs (spin-polarised): from 7 s (8 atoms, 810 k-points) to 28 s (16 atoms, 432 k-points) on 16 vCPUs, summing to 63 s.", "r²SCAN relaxation (4 atoms, 9×9×9 k-mesh, spin-polarised, 4 steps): 16 s on 4 vCPUs (Intel Xeon).", "r²SCAN relaxation, 4 runs (spin-polarised): from 17 s (8 atoms, 392 k-points, 6 steps) to 47 s (16 atoms, 200 k-points, 4 steps) on 16 vCPUs (Intel Xeon), summing to 2.0 min.", "r²SCAN single point with band energies, 2 runs (4 atoms, 16×16×16 k-mesh, spin-polarised): 24 s (bands at 19 k-points) and 40 s (bands at 145 k-points) on 4 vCPUs (Intel Xeon).", "r²SCAN single point with density of states (4 atoms, 14×14×14 k-mesh, spin-polarised): 32 s on 4 vCPUs (Intel Xeon).", "r²SCAN+SOC single point with density of states (4 atoms, 14×14×14 k-mesh): 46 s on 16 vCPUs (Intel Xeon).", "Together these used 89 vCPU-minutes."]}}